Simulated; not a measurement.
{"material": "amorphous Ta₆₃Zr₂₆La₁₁ oxide", "family": "optical oxide films and glasses", "design": {"base": "Ta", "second": "La", "second_percent": 11, "third": "Zr", "third_percent": 26, "fourth": null, "fourth_percent": 0}, "nominal_atomic_percent": {"La": 3.37, "O": 69.33, "Ta": 19.33, "Zr": 7.98}, "method": "One cell of this glass, which learned potentials quenched from the melt and DFT then relaxed. One cell's values scatter about the glass's. Springs kept the hot anions from pairing. So fast a quench leaves more disorder than a real glass has, and the composition may really crystallise or unmix. VASP then calculated the cells in r²SCAN+rVV10 at one k-point, without spin. A cell counts as relaxed if no force is over 0.15 eV/Å. A learned potential proposes how the ions follow a strain or a field, and directions in which it slides are pinned. That can leave one cell's modulus a fifth too high. The moduli are Voigt's averages, an upper bound. Neighbours are counted within 1.32 times the cation's usual distance to its three nearest anions, and their means are over the cations. The mean bond length averages each kind of bond's median. The formation energy is from the elements' crystals and molecules, whose runs had their own cutoff and k-meshes, with no correction. The electrons' responses are plain r²SCAN's. The spectrum is of independent electrons on a finer mesh, with the empty bands raised by HSE06's shift. Tauc's line is fitted where α is 30,000 to 200,000 per cm, and no gap is given where it ends well below the cells' lowest transitions. The index is at 633 nm, from ε∞ in a finite field, with that spectrum's dispersion.", "check_against_measurements": {"summary": "Against measurements on dense films and bulk glasses of oxides and oxynitrides, this method's mean error, and its root-mean-square error in a change, were: density 1% low and 5% (45 cases); Young's modulus 18% low and 21% (29 cases); index 1% high and 3% (34 cases); dielectric constant κ 3% low and 37% (76 cases); Tauc gap 13% low and 23% (31 cases, and 1 with no value). Over amorphous materials of all sorts, they were 1% high and 2% for 50 bond lengths, and 1% high and 13% for 53 coordination numbers. No formation energy or thermal conductivity was compared.", "properties": {"density": {"bar": "met", "least_change_taken_as_resolved": "12%"}, "Young's modulus": {"bar": "missed, with an error in a change of 21% (23% among films), against a bar of 11% and 64% for predicting no change", "least_change_taken_as_resolved": "26%"}, "refractive index": {"bar": "missed, with an error in a change of 4.1% among films, against a bar of 3.5% and 19% for predicting no change", "least_change_taken_as_resolved": "7%"}, "dielectric constant κ": {"bar": "missed, with an error in a change of 37% (45% among films), against a bar of 15% and 90% for predicting no change", "least_change_taken_as_resolved": "57%"}, "Tauc gap": {"bar": "missed, with an error in a change of 23%, against a bar of 9% and 39% for predicting no change", "least_change_taken_as_resolved": "26%"}, "mean bond length": {"bar": "missed, with an error in a change of 2.7% among films, against a bar of 2% and 22% for predicting no change", "least_change_taken_as_resolved": "4%"}, "mean coordination number": {"bar": "missed, with an error in a change of 13% (15% among films), against a bar of 10% and 69% for predicting no change", "least_change_taken_as_resolved": "17%"}}}, "atoms_in_the_cell": {"La": 3, "O": 68, "Ta": 19, "Zr": 8}, "density_g_per_cm3": 7.479, "youngs_modulus_gpa": 113.143, "mean_coordination": 6.433, "mean_bond_length_angstrom": 2.109, "formation_energy_ev_per_atom": -3.299, "static_dielectric_constant": 28.003, "refractive_index": 2.182, "tauc_gap_ev": 4.794, "bulk_modulus_gpa": 86.996, "shear_modulus_gpa": 44.085, "electronic_dielectric_constant": 4.577, "hse06_gap_between_levels_at_gamma_ev": 4.81, "failures": [], "structure_from_the_learned_potential": {"cubic_cell_side_angstrom": 10.842, "positions_angstrom": {"La": [[10.806, 1.646, 10.521], [9.173, 6.625, 5.727], [7.957, 8.133, 10.532]], "O": [[6.368, 8.854, 2.433], [10.326, 4.207, 1.236], [1.944, 3.233, 0.392], [9.275, 5.266, 7.714], [3.605, 0.08, 9.435], [6.53, 6.763, 8.789], [5.333, 7.502, 0.073], [3.943, 10.6, 3.435], [1.413, 6.683, 8.526], [1.395, 0.552, 3.041], [1.614, 5.698, 0.201], [1.872, 8.705, 3.556], [3.588, 6.895, 1.996], [8.799, 10.669, 9.723], [0.354, 0.099, 8.564], [6.668, 4.125, 8.831], [9.2, 10.74, 6.616], [7.347, 6.644, 1.53], [2.276, 0.691, 0.642], [5.459, 4.983, 0.641], [2.309, 9.392, 7.313], [6.258, 9.907, 9.959], [5.613, 2.871, 3.561], [5.777, 9.74, 5.78], [10.601, 8.441, 6.995], [3.872, 1.574, 7.081], [5.463, 1.706, 9.724], [9.382, 6.249, 3.259], [10.123, 6.899, 0.913], [1.166, 8.939, 1.194], [5.195, 4.353, 6.586], [0.859, 3.181, 3.262], [9.146, 9.209, 1.831], [10.609, 4.839, 5.494], [9.767, 1.295, 1.737], [7.041, 1.139, 7.976], [5.651, 5.557, 3.231], [4.035, 3.656, 9.429], [10.297, 8.276, 4.506], [6.626, 2.229, 5.822], [6.834, 7.095, 5.694], [9.822, 0.007, 4.008], [4.562, 6.959, 6.647], [10.724, 3.85, 9.232], [7.34, 4.77, 5.1], [0.59, 2.23, 6.357], [3.589, 5.507, 4.718], [2.028, 2.126, 9.067], [7.278, 0.64, 1.104], [10.173, 8.393, 9.622], [4.459, 2.33, 1.138], [4.034, 9.613, 1.111], [8.427, 2.462, 10.093], [1.443, 0.181, 5.569], [9.133, 2.779, 7.528], [8.446, 5.435, 10.484], [4.576, 8.66, 8.282], [3.775, 6.043, 8.958], [2.721, 8.36, 9.789], [2.216, 7.402, 5.776], [7.037, 0.233, 3.69], [1.817, 4.41, 7.405], [8.972, 2.298, 4.788], [4.69, 7.904, 3.94], [7.899, 3.891, 2.449], [8.035, 8.753, 7.985], [3.185, 4.299, 2.483], [1.242, 6.152, 2.923]], "Ta": [[5.444, 5.51, 9.616], [8.871, 5.418, 1.685], [4.416, 9.286, 10.158], [2.939, 7.586, 7.711], [8.267, 1.476, 6.565], [7.381, 3.225, 4.169], [7.199, 0.862, 10.129], [5.394, 5.727, 5.382], [1.286, 4.338, 1.873], [5.519, 7.172, 2.069], [9.799, 9.648, 8.202], [8.661, 0.043, 2.518], [3.516, 1.823, 10.349], [5.557, 9.853, 3.921], [4.888, 3.857, 2.112], [2.42, 10.244, 2.064], [0.068, 3.936, 7.029], [8.664, 4.186, 9.154], [2.835, 6.92, 3.754]], "Zr": [[2.111, 4.532, 9.383], [10.682, 7.935, 2.601], [0.973, 7.51, 10.419], [2.117, 0.679, 7.487], [6.238, 8.324, 7.179], [1.041, 9.07, 5.53], [5.418, 2.577, 7.639], [0.269, 1.538, 4.36]]}}, "structure_relaxed_by_dft": {"cubic_cell_side_angstrom": 10.799, "positions_angstrom": {"La": [[10.765, 1.518, 10.54], [9.14, 6.672, 5.753], [7.951, 8.02, 10.442]], "O": [[6.652, 9.143, 2.805], [10.26, 4.155, 1.417], [2.004, 3.195, 0.396], [9.273, 5.199, 7.696], [3.469, 0.056, 9.371], [6.395, 6.716, 8.824], [5.518, 7.971, 0.377], [3.771, 10.663, 3.541], [1.405, 6.61, 8.491], [1.053, 0.195, 2.984], [1.571, 5.592, 0.199], [1.941, 8.577, 3.536], [3.707, 7.176, 2.002], [8.792, 10.49, 9.661], [0.398, 0.035, 8.586], [6.787, 3.884, 8.745], [9.164, 10.682, 6.7], [7.375, 6.78, 1.617], [2.143, 0.741, 0.726], [5.468, 5.062, 0.374], [2.313, 9.31, 7.269], [6.261, 9.802, 9.522], [5.293, 3.13, 3.662], [5.901, 9.887, 5.849], [10.649, 8.35, 6.943], [3.848, 1.471, 6.953], [5.415, 1.578, 9.698], [9.324, 6.198, 3.295], [10.06, 6.805, 0.916], [1.254, 8.801, 1.173], [5.221, 4.423, 6.888], [1.061, 2.983, 3.186], [9.189, 9.183, 1.818], [10.611, 4.906, 5.425], [9.552, 1.271, 1.834], [7.06, 1.125, 7.907], [5.639, 5.768, 3.194], [4.043, 3.515, 9.284], [10.277, 8.314, 4.465], [6.548, 2.2, 5.819], [6.815, 7.062, 5.688], [9.402, 0.04, 4.136], [4.613, 6.954, 6.62], [10.715, 3.756, 9.257], [7.195, 4.624, 5.019], [0.452, 2.224, 6.193], [3.69, 5.456, 4.739], [2.022, 2.095, 9.041], [7.137, 0.396, 0.986], [10.184, 8.282, 9.593], [4.479, 2.506, 1.109], [4.088, 10.022, 1.037], [8.445, 2.327, 10.077], [1.365, 0.161, 5.551], [9.112, 2.741, 7.502], [8.37, 5.327, 10.493], [4.507, 8.636, 8.219], [3.728, 5.925, 8.838], [2.827, 8.219, 9.83], [2.275, 7.289, 5.733], [6.807, 0.774, 3.615], [1.795, 4.315, 7.339], [8.903, 2.412, 4.743], [4.729, 8.173, 3.975], [7.498, 3.91, 2.317], [8.125, 8.485, 7.853], [3.27, 4.638, 2.32], [1.257, 6.091, 2.928]], "Ta": [[5.438, 5.199, 9.291], [8.792, 5.381, 1.723], [4.434, 9.26, 10.114], [2.955, 7.482, 7.65], [8.282, 1.473, 6.458], [7.162, 3.027, 4.058], [7.18, 0.751, 9.977], [5.451, 5.621, 5.444], [1.343, 4.276, 1.872], [5.658, 7.483, 2.259], [9.82, 9.53, 8.16], [8.426, 10.782, 2.521], [3.47, 1.757, 10.367], [5.481, 10.098, 4.046], [4.988, 4.057, 2.015], [2.422, 10.148, 2.087], [0.031, 3.924, 6.921], [8.729, 4.074, 9.167], [2.888, 6.807, 3.671]], "Zr": [[2.104, 4.45, 9.304], [10.632, 7.9, 2.571], [1.009, 7.412, 10.382], [2.126, 0.605, 7.481], [6.224, 8.336, 7.2], [1.124, 8.989, 5.465], [5.382, 2.436, 7.613], [0.139, 1.451, 4.261]]}}, "run_times": ["melt and quench on the learned potential PET-MAD-S 1.6 (with VASP's single points, to correct its pressure), 6 runs (98 to 104 atoms): 7,179 to 8,674 s each on 4 vCPUs (AMD EPYC).", "r²SCAN+rVV10 relaxation in VASP, 6 runs (98 to 104 atoms): 604 to 3,086 s each on 16 vCPUs (AMD EPYC, Intel Xeon).", "r²SCAN response to a field in VASP, 4 runs (98 to 104 atoms): 2,945 to 4,206 s each on 16 vCPUs (AMD EPYC).", "r²SCAN+rVV10 force constants in VASP, 4 runs (98 to 104 atoms): 832 to 1,490 s each on 16 vCPUs (AMD EPYC).", "r²SCAN+rVV10 elastic constants in VASP, 5 runs (98 to 104 atoms): 1,104 to 1,936 s each on 16 vCPUs (AMD EPYC, Intel Xeon).", "HSE06 levels in VASP, 4 runs (98 to 104 atoms): 356 to 508 s each on 16 vCPUs (AMD EPYC, Intel Xeon).", "r²SCAN optical spectrum in VASP, 4 runs (98 to 104 atoms): 1,072 to 1,788 s each on 16 vCPUs (AMD EPYC).", "r²SCAN+rVV10 elastic constants in VASP, with no result: 1,376 s on 16 vCPUs (AMD EPYC)."]}